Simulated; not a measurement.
{"formula": "CoAsO4", "space_group": "I4_1md", "property": "lattice thermal conductivity", "of": {"temperature_K": 600}, "method": {"name": "the phonons' Boltzmann equation with three-phonon, four-phonon and isotope scattering, and wave-like tunnelling between branches, on forces from r²SCAN+U", "program": "The DFT code, phono3py 4.13 and FourPhonon 1.3, with our own scripts for the force constants", "known_error": "In our test of r²SCAN near 300 K on 44 crystals that are bonded in three dimensions, it lay typically 13% above single crystals' measured values and 50% above polycrystals', and one in ten was off by a factor of 2."}, "notes": ["The conductivity is a mean over directions, for the perfect lattice as it is at 0 K, whether or not that survives to this temperature.", "The force constants were fitted to the forces in 118 randomly displaced supercells, with Born charges found by perturbation theory with r²SCAN+U.", "The strongest bonds set the cubic forces' share, which says little of a loosely held atom.", "The carriers' medians are weighted by the heat that each mode carries, and that of the free path needn't be the product of the other two. These medians follow whichever modes still carry the heat, so more scattering can raise them.", "Branches are counted from the lowest at each wavevector.", "The phonons' mesh has 686 wavevectors, and a listed mode's share of the heat is that of all its equivalent wavevectors together. The modes nearest Γ also stand for the longer waves that the mesh misses, so their shares, and those of the lowest frequencies, depend on the mesh.", "Tunnelling between branches is in the conductivity, and is left out of the shares of the heat and of the medians.", "The crystal is taken as perfectly ordered, and any mixing of its elements on one kind of site, as in a solid solution, would usually lower the conductivity, and greatly if their masses differ widely.", "An element's sites are numbered in the order in which the structure lists them.", "Wavevectors q are in the reciprocal axes of the conventional cell.", "The remaining notes are on the crystal's structure and ground state.", "In a compound of low-spin Fe, Co or Ni without moments, the gap in r²SCAN+U can be too wide as well as too narrow."], "caution": "The crystal's structure or ground state is in some doubt; see the notes after the results.", "structure": {"cell": {"a": 6.149, "c": 5.677}, "sites": [["Co", "4a", 0, 0, 0], ["As", "4a", 0, 0, 0.4877], ["O", "8b", 0, 0.1908, 0.7369], ["O", "8b", 0, 0.1927, 0.2533]], "relaxed_in": "r²SCAN+U (U = 2.3 eV on Co)", "starting_structure": "a calculated one from the Alexandria database"}, "values": {"conductivity_W_per_m_K": 16, "conductivity_by_axis_W_per_m_K": {"a": 12, "b": 12, "c": 23}, "isotopically_pure_conductivity_W_per_m_K": 16, "conductivity_in_100_nm_grains_W_per_m_K": 11, "conductivity_by_axis_within_one_100_nm_grain_W_per_m_K": {"a": 8.8, "b": 8.8, "c": 16}, "frequency_below_which_heat_is_carried_in_100_nm_grains_cm-1": {"50%": 155, "90%": 362}, "percent_of_heat_by_the_lowest_three_branches_in_100_nm_grains": 61, "lattice_thermal_diffusivity_mm2_per_s": 3.8, "isochoric_heat_capacity_MJ_per_m3_K": 4.1, "heat_carriers": {"median_free_path_nm": 27, "median_speed_km_per_s": 5.0, "median_lifetime_ps": 5.4, "percent_of_heat_capacity_that_carries_half_the_heat": 1.3}, "frequency_below_which_heat_is_carried_cm-1": {"50%": 131, "90%": 309}, "percent_of_heat_by_frequency_cm-1": {"0 to 50": 13, "50 to 100": 21, "100 to 150": 25, "150 to 200": 15, "200 to 250": 9, "250 to 300": 6, "300 to 350": 3, "350 to 400": 3, "over 400": 5}, "percent_of_heat_by_branch": {"1": 28, "2": 23, "3": 19, "4": 9, "5": 2, "6": 3, "7 to 36": 16}, "modes_that_carry_the_most_heat": [{"branch": 2, "at": "q = (1/7, 0, 0)", "equivalent_wavevectors": 4, "frequency_cm-1": 42, "speed_km_per_s": 5.3, "lifetime_ps": 61, "percent_of_heat": 4.6}, {"branch": 3, "at": "q = (1/7, 0, 1/7)", "equivalent_wavevectors": 8, "frequency_cm-1": 106, "speed_km_per_s": 9.2, "lifetime_ps": 9.9, "percent_of_heat": 4.0}, {"branch": 3, "at": "q = (0, 0, 1/7)", "equivalent_wavevectors": 2, "frequency_cm-1": 85, "speed_km_per_s": 10.0, "lifetime_ps": 26, "percent_of_heat": 3.9}, {"branch": 1, "at": "q = (1/7, 0, 1/7)", "equivalent_wavevectors": 8, "frequency_cm-1": 48, "speed_km_per_s": 5.1, "lifetime_ps": 22, "percent_of_heat": 2.9}, {"branch": 3, "at": "q = (1/7, 1/7, 1/7)", "equivalent_wavevectors": 8, "frequency_cm-1": 117, "speed_km_per_s": 8.7, "lifetime_ps": 7.3, "percent_of_heat": 2.4}, {"branch": 4, "at": "q = (1/7, 0, 2/7)", "equivalent_wavevectors": 8, "frequency_cm-1": 176, "speed_km_per_s": 8.9, "lifetime_ps": 6.8, "percent_of_heat": 2.0}, {"branch": 3, "at": "q = (1/7, 0, 0)", "equivalent_wavevectors": 4, "frequency_cm-1": 71, "speed_km_per_s": 9.0, "lifetime_ps": 9.0, "percent_of_heat": 1.9}, {"branch": 4, "at": "q = (1/7, 1/7, 2/7)", "equivalent_wavevectors": 8, "frequency_cm-1": 184, "speed_km_per_s": 8.2, "lifetime_ps": 7.5, "percent_of_heat": 1.8}], "heat_capacity_weighted_anharmonic_linewidth_percent_of_frequency": 1.5, "cubic_forces_at_classical_thermal_displacements_percent_of_harmonic": 15, "four_phonon_percent_of_heat_carrying_phonons_scattering": 10, "tunnelling_percent_of_conductivity": 4}, "ground_state": {"method": "r²SCAN+U", "program": "dft", "energy_above_hull_meV_per_atom": 29, "magnetic_order": "none"}, "notes_on_the_results": {"notes": ["The conductivity would be 12% higher without four-phonon scattering, and unchanged in the relaxation-time approximation.", "Our own correction for the longest sound waves, which phono3py's mesh samples poorly, gives 12% of the conductivity.", "The grains' walls are taken to scatter every phonon. The conductivity in grains includes 0.60 W/(m K) of tunnelling, which was calculated again with the walls' scattering added to the modes' widths. The values by axis within one grain include tunnelling.", "Tunnelling isn't calculated again for the mean values without four-phonon scattering and with one isotope of each element, but is held at 0.59 W/(m K).", "By the fitted force constants, the lowest optical mode at Γ is 118 cm⁻¹, moving the atoms mostly perpendicular to c, with 100% of its kinetic energy on O (55% on O2 and 45% on O1); and the lowest mode of the waves that double the cell, at the zone-boundary point q = (0, 0, 1), is 146 cm⁻¹, moving the atoms mostly perpendicular to c, with 68% of its kinetic energy on As, 17% on Co and 15% on O. A mode can be low because its atoms are heavy, so these shares needn't show which atom is held most loosely.", "A separate calculation of its harmonic spectrum, by frozen waves, found no imaginary mode at its own wavevectors.", "The remaining notes are on the crystal's structure and ground state.", "Learned potentials relaxed some other structures of this formula and put them higher, and DFT didn't calculate them, so one may still be lower."]}, "run_times": {"this_property": ["Drawing of randomly displaced supercells: 2 s on 4 vCPUs (AMD EPYC).", "r²SCAN+U single point, 100 runs: from 9 s (36 atoms, 9 k-points) to 30 s (60 atoms, 2×2×2 k-mesh) on 4 vCPUs (AMD EPYC), summing to 32 min.", "r²SCAN+U single point, 22 runs (60 atoms): from 7 s to 12 s (both of those: 12 k-points) on 16 vCPUs (AMD EPYC), summing to 3.5 min.", "r²SCAN+U DFPT permittivity and Born charges with their ground state (12 atoms, 144 k-points, further k-points of its own for the field's response): 18 s on 16 vCPUs (AMD EPYC).", "phono3py and FourPhonon, phonon Boltzmann transport with three-phonon scattering and randomly sampled four-phonon processes, after a fit of force constants to given forces (12 atoms, 686 three-phonon q-points): 4.1 min on 16 vCPUs (AMD EPYC).", "Together these used 4.3 vCPU-hours."]}}